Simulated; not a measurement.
{"step": "H2O* + Cl* → HCl* + OH*", "face": "C49-TiSi₂(021)", "about": "Part of a network of reactions for the thermal atomic layer deposition of TiSi2 on itself. The slab was cut from the crystal at rev-vdW-DF2's lattice (a = 3.537, b = 13.585, c = 3.572 Å), and is 8.6 Å thick, with its lowest 56% of atoms held and Si outermost. In rev-vdW-DF2 it had the lowest surface energy, by only 0.1%, of 34 endings of 9 low-index faces that aren't polar, each in its smallest cell, at chemical potentials midway between those of the film's equilibria with its two neighbouring solids. In rev-vdW-DF2's tests of this slab with Cl, CO and an adatom, a finer k-mesh than the energies' moved an energy of adsorption by up to 0.010 eV (0.7%), a wider cell (where the site was the same) by 0.01 eV (0.8%), and more held layers by 0.04 eV (3.3%), where the percentages are of those energies' mean size. By rev-vdW-DF2's static energies this ending would take up more Si even at the film's Si-poor limit, so a lone fragment here binds to a face that would probably be partly covered. The solid TiSi2 of a cycle's reactions is the usual form, against which this one's static energy is -0.015 eV an atom in rev-vdW-DF2. The film is taken to be this form of the crystal, though it may grow in another, or be amorphous.", "method": "Plane-wave PAW DFT in our DFT code. rev-vdW-DF2 made the structures and vibrations, from starts that learned potentials proposed, and r²SCAN+rVV10, optB88-vdW and RPBE are single points on those structures. optB88-vdW is close kin to rev-vdW-DF2, so their agreement shows little, and RPBE has no dispersion, so it binds large fragments too weakly. A star marks what is adsorbed. Each fragment is alone in its cell on a clean face, where a film that grows is crowded and rough. Energies are electronic, with no zero-point energy unless they say so. The slab is Ti30Si60, with its lowest 50 atoms held, in a cell of 1.36 nm² by 25 Å, with a dipole correction. Its k-mesh is 2×2 shifted for structures and 3×3 for energies, which are extrapolated from a Gaussian smearing of 0.2 eV. Each energy had a search for lower electronic states. rev-vdW-DF2's also tested for a magnet, and the other methods have spin only where it found one. Wavenumbers are with the slab held still, so by the reduced mass the stretch of a bond to one of its atoms is too low, by up to about half where that atom is much the lighter. Reactants and products are each at their lowest found, and apart, from runs that aren't among those timed here. Atoms count as bonded within 1.22 times the sum of their covalent radii plus 0.1 Å, and hollows of different stacking aren't told apart.", "search": "The learned potential PET-MAD began 18 scans and 40 guesses with the bonds half made, and refined the lowest, which it also tried at 24 other places. Another learned potential climbed from 32 copies of the lowest tops. DFT tried 4 of the lowest paths, and a lower one may exist. Moves between sites and conformers are taken to be faster than the step. One calculator jumped between all these structures, which is the likely cause of any warning on its trajectory's energy.", "known_errors": ["Against 15 barriers of small molecules on Ru, Rh, Ir and NiAl, derived from measurements (three are those of functionals that match molecular beams, one of them RPBE), the mean absolute error was 0.41 eV (46% of the mean size) in rev-vdW-DF2, 0.50 (55%) in r²SCAN+rVV10, 0.35 (39%) in optB88-vdW and 0.16 (18%) in RPBE. On average rev-vdW-DF2 put the 7 from the gas 0.56 eV (77%) too low, the 5 splittings on the surface 0.29 eV (31%) too low and the 3 recombinations 0.28 eV (22%) too high. In rev-vdW-DF2, 29 differences between them of over 0.2 eV (0.87 on average) were 58% off, and 86% had the right sign. So rev-vdW-DF2 missed our pass mark (0.2 eV and 25%, with differences under 50% off and 85% right in sign). RPBE met it. Trends between faces are barely tested. No measured case had a halogen, a precursor or a large ligand, or was on Mo or a silicide.", "A random 162 steps were searched again on PET-MAD alone, about three times as hard and from another seed. In rev-vdW-DF2 its top was over 0.1 eV lower (about 14% of a typical barrier) in 24, and that much higher in 11. Only 10 of the lower ones were converged saddles that lead to the products, and those were at most 0.5 eV lower.", "As a test of the program alone, VASP made r²SCAN+rVV10 single points on the same structures for 1099 steps of smaller fragments without spin. Its barriers differed from our DFT code's by a mean 0.004 eV (0.6% of their mean size), and by at most 0.03."], "outcome": "The top is a saddle that was converged on DFT's forces, with a negative curvature along its mode. DFT relaxations from its two sides gave the structures before and after it. Those could stop at 0.05 eV/Å, so either may be a shelf and no true minimum.", "top_above_the_reactants_eV": {"rev-vdW-DF2": 0.7, "r²SCAN+rVV10": 0.77, "optB88-vdW": 0.72, "RPBE": 0.84, "range": "0.14 eV, 18% of their mean size (0.07 eV without RPBE)"}, "reaction_energy_eV": {"rev-vdW-DF2": 0.31, "r²SCAN+rVV10": 0.33, "optB88-vdW": 0.26, "RPBE": 0.13, "range": "0.20 eV, 78% of their mean size (0.07 eV without RPBE)", "signs": "agree"}, "rates": {"about": "By transition-state theory, at kT/h over the highest in free energy of the top and the two sides, with no tunnelling, diffusion or count of equivalent paths. Where two fragments meet, a constant is per site, and is to be multiplied by both coverages. The adsorbate's atoms vibrate harmonically on a rigid slab, with imaginary modes and those under 50 cm⁻¹ raised to that, which understates the entropy of what is loosely bound.", "°C": [200, 300, 400], "forward": {"rev-vdW-DF2_zero_point_change_to_the_top_eV": -0.14, "rev-vdW-DF2_prefactor_over_the_top_at_300_°C_per_s": "8.1e+11", "log10_rate_constant_per_s": {"rev-vdW-DF2": [5.9, 6.9, 7.7], "r²SCAN+rVV10": [5.2, 6.3, 7.1], "optB88-vdW": [5.7, 6.8, 7.5], "RPBE": [4.4, 5.7, 6.6], "range": [1.5, 1.2, 1.1], "range_without_RPBE": [0.7, 0.6, 0.6]}}, "backward": {"rev-vdW-DF2_zero_point_change_to_the_top_eV": -0.03, "rev-vdW-DF2_prefactor_over_the_top_at_300_°C_per_s": "4.5e+11", "log10_rate_constant_per_s": {"rev-vdW-DF2": [7.8, 8.5, 8.9], "r²SCAN+rVV10": [7.3, 8.0, 8.5], "optB88-vdW": [7.0, 7.8, 8.4], "RPBE": [4.4, 5.6, 6.5], "range": [3.4, 2.9, 2.4], "range_without_RPBE": [0.8, 0.7, 0.5]}}}, "in_rev-vdW-DF2": {"apart": {"H2O*": "O to 1 Ti", "Cl*": "Cl to 1 Si and 1 Ti", "HCl*": "no bond to the slab", "OH*": "O to 1 Si and 1 Ti"}, "along_the_path": {"before": {"eV_against_the_top_on_the_structures_mesh": -0.66, "parting_O1–H2_Å": 0.98, "forming_H2–Cl4_Å": 2.71, "bonded": "O to 1 Ti; Cl to 1 Si and 1 Ti"}, "top": {"eV_against_the_top_on_the_structures_mesh": 0.0, "parting_O1–H2_Å": 1.27, "forming_H2–Cl4_Å": 1.54, "bonded": "O to 1 Si and 1 Ti; Cl to 1 Ti"}, "after": {"eV_against_the_top_on_the_structures_mesh": -0.35, "parting_O1–H2_Å": 1.97, "forming_H2–Cl4_Å": 1.3, "bonded": "O to 1 Si and 1 Ti"}}, "at_the_top": {"bonds_to_the_slab_Å": {"O1–Si(s)": [1.89], "O1–Ti(s)": [2.34], "Cl4–Ti(s)": [2.8]}, "own_bonds_Å": {"O1–H3": 0.98, "H2–Cl4": 1.54}, "bader_charge_e": -0.77, "bader_charges_e": {"O1": -1.31, "H2": 0.51, "H3": 0.59, "Cl4": -0.56}, "work_function_eV": {"clean": 4.95, "with_it": 4.59}, "d_band_centre_of_the_bonded_atoms_when_clean_eV": 1.01, "largest_move_of_a_slab_atom_Å": 0.33, "wavenumbers_cm-1": "543i 76 116 157 191 385 538 588 794 964 1275 3551", "structure_Å": "O1 0.00 0.00 0.80; H2 -0.76 0.91 1.26; H3 0.58 -0.40 1.48; Cl4 -1.69 2.08 1.61; Ti(s) 1.09 0.94 -1.04; Si(s) -0.72 -1.15 -0.52; Ti(s) -1.57 3.19 -0.96"}}, "run_times": ["a search for a fragment's poses with the learned potential PET-MAD (93 atoms): 160 s on 16 vCPUs (AMD EPYC).", "a search for a step's saddles with the learned potential PET-MAD (94 atoms): 2,559 s on 16 vCPUs (Intel Xeon).", "rev-vdW-DF2 search for a saddle and its ends in our DFT code, with the learned potential PET-MAD choosing the steps, 2 runs (94 atoms): 410 to 702 s each on 16 vCPUs (AMD EPYC).", "rev-vdW-DF2 relaxation of a slab in our DFT code (90 atoms): 52 s on 16 vCPUs (Intel Xeon).", "rev-vdW-DF2 single point on a slab in our DFT code, with a search for lower electronic states, 3 runs (90 to 94 atoms): 31 to 536 s each on 16 vCPUs (AMD EPYC, Intel Xeon).", "r²SCAN+rVV10 single point on a slab in our DFT code, with a search for lower electronic states, 2 runs (90 to 94 atoms): 119 to 163 s each on 16 vCPUs (AMD EPYC).", "optB88-vdW single point on a slab in our DFT code, with a search for lower electronic states, 2 runs (90 to 94 atoms): 33 to 49 s each on 16 vCPUs (AMD EPYC).", "RPBE single point on a slab in our DFT code, with a search for lower electronic states, 2 runs (90 to 94 atoms): 44 to 87 s each on 16 vCPUs (AMD EPYC, Intel Xeon).", "searches for saddles and their ends with a learned potential, and not DFT (94 atoms): 26 s on one shared H100.", "rev-vdW-DF2 force constants of an adsorbate by finite differences in our DFT code (94 atoms): 327 s on 16 vCPUs (AMD EPYC)."]}